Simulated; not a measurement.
{"formula": "TiCo6Al5", "space_group": "Cmmm", "property": "plasma frequency and Fermi velocity", "method": {"name": "r²SCAN", "program": "The DFT code and BoltzTraP2 26.3.1", "known_error": "In our tests on 28 metals, its plasma frequencies missed the measured ones by 13% in the median and were mostly too high, most of all in the magnets Fe and FeSn, at 1.7 and 2.6 times the measured."}, "notes": ["BoltzTraP2 interpolated the bands from 261 irreducible k-points. The sums over the Fermi surface are at 300 K, without spin–orbit coupling. The plasma frequency is Drude's, unscreened. All electrons are taken to have one mean free path λ, which isn't calculated. Correlations that make electrons heavier are left out.", "These are the figures of the magnetic order that is given, and can change much with that order.", "The remaining notes are on the crystal's structure and ground state.", "r²SCAN puts the magnetic metals Cr, Fe and Co too low in energy beside many of their compounds, so one that has been made can seem unstable, most of all where that element is among its competing phases.", "r²SCAN can give a metal moments that are too large, or that the real one lacks, and can choose the wrong order."], "structure": {"cell": {"a": 4.074, "b": 12.224, "c": 5.634}, "sites": [["Ti", "2a", 0, 0, 0], ["Co", "4l", 0, 0.5, 0.2516], ["Co", "8n", 0, 0.1666, 0.2518], ["Al", "2d", 0, 0, 0.5], ["Al", "4i", 0, 0.3321, 0], ["Al", "4j", 0, 0.3338, 0.5]], "relaxed_in": "r²SCAN", "starting_structure": "a calculated one from the Alexandria database"}, "values": {"plasma_frequency_eV": 3.84, "rms_fermi_velocity_1e5_m_per_s": 5.16, "resistivity_times_mean_free_path_1e-16_ohm_m2": 17.6, "lowest_plasma_frequency_eV": 2.32, "highest_plasma_frequency_eV": 4.6, "resistivity_times_mean_free_path_along_best_axis_1e-16_ohm_m2": 12.4, "resistivity_times_mean_free_path_along_worst_axis_1e-16_ohm_m2": 46.5}, "ground_state": {"method": "r²SCAN", "program": "dft", "energy_above_hull_meV_per_atom": 16, "magnetic_order": "antiferromagnetic"}, "notes_on_the_results": {"notes": ["The plasma frequency is 4.60 eV along a, 4.22 along b and 2.32 along c, with a root mean square of 3.84. On their own k-mesh, these sums have 0.25 states per eV and atom at the Fermi level.", "The resistivity times λ is 12.4 × 10⁻¹⁶ Ω m² along a, 14.6 along b and 46.5 along c, with a harmonic mean of 17.6."]}, "run_times": {"this_property": ["r²SCAN single point with band energies, 3 runs (12 atoms, 576 k-points, spin-polarised): from 26 s (bands at 102 k-points) to 36 s (bands at 261 k-points) on 16 vCPUs (AMD EPYC), summing to 91 s.", "BoltzTraP2, band interpolation and Boltzmann transport, 2 runs (12 atoms): 7 s (8 bands, 102 irreducible k-points) and 13 s (10 bands, 261 irreducible k-points) on 4 vCPUs (Intel Xeon).", "Together these used 26 vCPU-minutes."]}}